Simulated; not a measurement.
{"series": "Exchange of Me in SiMe2Z2 with NH3, in the gas", "what_changes": "the ligand Z, which stays", "about": "These values are gathered from the members' own records, and the series may have further members that aren't given here. A pair of members is compared in the methods that have both. The methods disagree on it if two put it in opposite orders, each by more than any stated margin, and it's otherwise too close to tell if one is within that margin. Signs are counted likewise. A percentage is null where the mean size is within the margin. Agreement between methods doesn't show that they're right.", "quantities": [{"quantity": "the reaction's enthalpy at 298 K, in kJ/mol", "methods_and_checks": ["Single points, in Gaussian bases, on PBE0-D3(BJ) structures, with shared vibrational and spin–orbit terms. CCSD(T) is in a triple-zeta basis, with MP2's correction to quadruple zeta. A member may never have been made. The check that follows covers only the members that are marked as within it. On 30 measured exchange enthalpies (nearly all the mean, per ligand, of replacing all of a centre's halides, methyls or hydrides with HF or water), ωB97M-V is off by a mean of 5 kJ/mol (11%), and passes the marks that were set beforehand."], "members": [{"member": "SiH2Me2 (Z = H)", "note": "It's within the check.", "ωB97M-V": -51.5, "PBE0-D3(BJ)": -47.4, "r²SCAN-D4": -52.0, "ωB97M(2)": -52.1, "CCSD(T)": -52.6}, {"member": "SiMe2Cl2 (Z = Cl)", "note": "It's within the check.", "ωB97M-V": -58.2, "PBE0-D3(BJ)": -54.4, "r²SCAN-D4": -59.7, "ωB97M(2)": -58.6, "CCSD(T)": -59.3}, {"member": "SiMe2(NMe2)2 (Z = NMe2, dimethylamido)", "note": "It's within the check.", "ωB97M-V": -66.4, "PBE0-D3(BJ)": -62.3, "r²SCAN-D4": -67.6, "ωB97M(2)": -67.4, "CCSD(T)": -67.8}, {"member": "SiMe2(OMe)2 (Z = OMe, methoxo)", "note": "It's within the check.", "ωB97M-V": -65.5, "PBE0-D3(BJ)": -61.7, "r²SCAN-D4": -66.5, "ωB97M(2)": -65.8, "CCSD(T)": -66.8}], "agreement": {"margin": 4.0, "all methods": {"on_each_member's_sign": {"agree": 4, "disagree": 0}, "on_each_pair's_order": {"agree": 5, "disagree": 0, "too_close_to_tell": 1}}, "PBE0-D3(BJ) against ωB97M-V": {"on_each_member's_sign": {"agree": 4, "disagree": 0}, "on_each_pair's_order": {"agree": 5, "disagree": 0, "too_close_to_tell": 1}, "mean_difference": 3.95, "mean_absolute_difference_as_percent_of_the_mean_size": 6.5, "mean_absolute_difference_in_changes_between_members_as_percent_of_their_mean_size": 2.3}, "r²SCAN-D4 against ωB97M-V": {"on_each_member's_sign": {"agree": 4, "disagree": 0}, "on_each_pair's_order": {"agree": 5, "disagree": 0, "too_close_to_tell": 1}, "mean_difference": -1.05, "mean_absolute_difference_as_percent_of_the_mean_size": 1.7, "mean_absolute_difference_in_changes_between_members_as_percent_of_their_mean_size": 6.2}, "ωB97M(2) against ωB97M-V": {"on_each_member's_sign": {"agree": 4, "disagree": 0}, "on_each_pair's_order": {"agree": 5, "disagree": 0, "too_close_to_tell": 1}, "mean_difference": -0.575, "mean_absolute_difference_as_percent_of_the_mean_size": 1.0, "mean_absolute_difference_in_changes_between_members_as_percent_of_their_mean_size": 4.4}, "CCSD(T) against ωB97M-V": {"on_each_member's_sign": {"agree": 4, "disagree": 0}, "on_each_pair's_order": {"agree": 5, "disagree": 0, "too_close_to_tell": 1}, "mean_difference": -1.22, "mean_absolute_difference_as_percent_of_the_mean_size": 2.0, "mean_absolute_difference_in_changes_between_members_as_percent_of_their_mean_size": 2.1}}}, {"quantity": "the saddle point's enthalpy over the separate reactants at 298 K, in kJ/mol", "methods_and_checks": ["Single points, in Gaussian bases, on PBE0-D3(BJ) structures, with shared vibrational and spin–orbit terms. CCSD(T) is in a triple-zeta basis, with MP2's correction to quadruple zeta. A member may never have been made. The check that follows covers only the members that are marked as within it. A check on 9 measured activation energies (of β-hydride elimination from alkyls of B, Al and Ga, and of the decay of SiH4, Si2H6 and GeH4) missed its marks, as only 5 gave a saddle in PBE0. With ωB97M-V added for such saddles, 9 of the same cases give one, and ωB97M-V is off by a mean of 10 kJ/mol (6.3%), and most on Si2H6, whose saddle lies under its products. Its changes between like molecules are 83% off, and too few are clear for a verdict. Any complex of the two reactants isn't calculated here. Where a Lewis acid meets a base such as NH3 or H2O, the barrier from their complex can be higher by 100 kJ/mol or more."], "members": [{"member": "SiH2Me2 (Z = H)", "ωB97M-V": 205.9, "PBE0-D3(BJ)": 193.7, "r²SCAN-D4": 192.8, "ωB97M(2)": 212.4, "CCSD(T)": 212.3}, {"member": "SiMe2Cl2 (Z = Cl)", "ωB97M-V": 199.8, "PBE0-D3(BJ)": 186.8, "r²SCAN-D4": 185.8, "ωB97M(2)": 206.8, "CCSD(T)": 207.3}, {"member": "SiMe2(NMe2)2 (Z = NMe2, dimethylamido)", "ωB97M-V": 215.3, "PBE0-D3(BJ)": 207.3, "r²SCAN-D4": 205.0, "ωB97M(2)": 221.2, "CCSD(T)": 220.7}, {"member": "SiMe2(OMe)2 (Z = OMe, methoxo)", "ωB97M-V": 200.5, "PBE0-D3(BJ)": 190.4, "r²SCAN-D4": 188.0, "ωB97M(2)": 207.3, "CCSD(T)": 206.7}], "agreement": {"margin": 4.0, "all methods": {"on_each_member's_sign": {"agree": 4, "disagree": 0}, "on_each_pair's_order": {"agree": 4, "disagree": 0, "too_close_to_tell": 2}}, "PBE0-D3(BJ) against ωB97M-V": {"on_each_member's_sign": {"agree": 4, "disagree": 0}, "on_each_pair's_order": {"agree": 4, "disagree": 0, "too_close_to_tell": 2}, "mean_difference": -10.8, "mean_absolute_difference_as_percent_of_the_mean_size": 5.3, "mean_absolute_difference_in_changes_between_members_as_percent_of_their_mean_size": 32.9}, "r²SCAN-D4 against ωB97M-V": {"on_each_member's_sign": {"agree": 4, "disagree": 0}, "on_each_pair's_order": {"agree": 5, "disagree": 0, "too_close_to_tell": 1}, "mean_difference": -12.5, "mean_absolute_difference_as_percent_of_the_mean_size": 6.1, "mean_absolute_difference_in_changes_between_members_as_percent_of_their_mean_size": 22.5}, "ωB97M(2) against ωB97M-V": {"on_each_member's_sign": {"agree": 4, "disagree": 0}, "on_each_pair's_order": {"agree": 5, "disagree": 0, "too_close_to_tell": 1}, "mean_difference": 6.55, "mean_absolute_difference_as_percent_of_the_mean_size": 3.2, "mean_absolute_difference_in_changes_between_members_as_percent_of_their_mean_size": 6.9}, "CCSD(T) against ωB97M-V": {"on_each_member's_sign": {"agree": 4, "disagree": 0}, "on_each_pair's_order": {"agree": 5, "disagree": 0, "too_close_to_tell": 1}, "mean_difference": 6.37, "mean_absolute_difference_as_percent_of_the_mean_size": 3.1, "mean_absolute_difference_in_changes_between_members_as_percent_of_their_mean_size": 12.5}}}]}